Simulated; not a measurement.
{"formula": "WO2F2", "space_group": "Cmcm", "property": "Seebeck coefficient against doping and temperature", "of": {"carriers": "electrons"}, "method": {"name": "Boltzmann equation at a constant relaxation time, on r²SCAN's bands with spin–orbit coupling and without rVV10", "program": "The DFT code and BoltzTraP2 26.3.1", "known_error": "In our only tests with gaps over 1 eV in r²SCAN, on three oxides and TiCoSb, whose gaps reach 2.2 eV, it fell short of all 14 measured coefficients, typically by a third. Our checks add no k-points between the lines that a note describes, so a value can occasionally be off by several times what they show, above all where many bands cross near an edge, as in a supercell."}, "notes": ["Each mass is that of one parabolic band with as many electrons and the same conductivity or Seebeck coefficient.", "While one sign of carrier conducts, the coefficient depends on how the relaxation time changes with energy, and not on its length. The second set of values has scattering in proportion to the density of states, which in doped crystals missed measurements by more, nearly always falling short, and sometimes had the wrong sign.", "The highest power factor is sought among the dopings of 10¹⁷ to 10²¹ per cm³ that give the coefficient the carriers' own sign, and leave the Fermi level within 0.5 eV of the gap.", "Doping only moves the Fermi level in the static crystal's bands, which is crude at 10²¹ per cm³. Phonon drag and polarons are left out, and whether the crystal can be so doped or so heated isn't calculated.", "The remaining notes are on the crystal's structure and ground state.", "In a wide-gap oxide of Ti, V, Nb, Ta, Mo or W, the gap in r²SCAN+rVV10 is typically 0 to 15% below the measured edge of absorption, by our tests.", "With spin–orbit coupling a gap in r²SCAN+rVV10 is usually too narrow, so it needn't be nearer the real one than the gap without."], "caution": "Some of these results are doubtful; see the notes after them.", "structure": {"cell": {"a": 5.44, "b": 5.481, "c": 8.343}, "sites": [["W", "4c", 0, 0.1834, 0.25], ["O", "8g", 0.2485, 0.9797, 0.25], ["F", "8f", 0, 0.2532, 0.0323]], "relaxed_in": "r²SCAN+rVV10", "starting_structure": "a calculated one from the Materials Project"}, "values": {"net_doping_per_cm3": [1e+18, 1e+19, 1e+20, 1e+21], "seebeck_coefficient_microvolt_per_K": {"300 K": [-585, -386, -189, -35], "600 K": [-647, -449, -251, -76], "900 K": [-689, -491, -294, -114]}, "seebeck_coefficient_with_scattering_by_density_of_states_microvolt_per_K": {"300 K": [-576, -377, -179, -9], "600 K": [-627, -429, -230, -41], "900 K": [-659, -460, -262, -70]}, "seebeck_coefficient_by_axis_microvolt_per_K": {"a": {"300 K": [-583, -384, -187, -29], "600 K": [-643, -444, -246, -69], "900 K": [-684, -486, -288, -110]}, "b": {"300 K": [-586, -388, -191, -40], "600 K": [-651, -453, -256, -81], "900 K": [-693, -495, -298, -116]}, "c": {"300 K": [null, null, null, null], "600 K": [null, null, null, null], "900 K": [null, null, null, null]}}, "conductivity_over_relaxation_time_1e18_per_ohm_m_s": {"300 K": [0.038, 0.38, 3.7, 29], "600 K": [0.034, 0.34, 3.3, 27], "900 K": [0.03, 0.3, 3.0, 24]}, "conductivity_over_relaxation_time_by_axis_1e18_per_ohm_m_s": {"a": {"300 K": [0.053, 0.53, 5.2, 37], "600 K": [0.047, 0.46, 4.5, 34], "900 K": [0.04, 0.4, 3.9, 31]}, "b": {"300 K": [0.06, 0.6, 5.9, 48], "600 K": [0.055, 0.55, 5.4, 46], "900 K": [0.05, 0.5, 4.9, 42]}, "c": {"300 K": [null, null, null, null], "600 K": [null, null, null, null], "900 K": [null, null, null, null]}}, "fermi_level_above_the_conduction_band_bottom_eV": {"300 K": [-0.12, -0.06, 0.01, 0.18], "600 K": [-0.29, -0.17, -0.04, 0.16], "900 K": [-0.47, -0.29, -0.1, 0.14]}, "conductivity_mass_in_electron_masses": {"300 K": [0.75, 0.75, 0.76, 0.99], "600 K": [0.83, 0.83, 0.85, 1.1], "900 K": [0.94, 0.94, 0.95, 1.1]}, "seebeck_mass_in_electron_masses": {"300 K": [2.0, 2.0, 1.9, 1.2], "600 K": [1.6, 1.6, 1.6, 1.3], "900 K": [1.5, 1.5, 1.5, 1.4]}, "highest_power_factor_over_relaxation_time_1e10_W_per_m_K2_s": {"300 K": 13, "600 K": 25, "900 K": 36}, "doping_at_that_power_factor_per_cm3": {"300 K": 1e+20, "600 K": 3e+20, "900 K": 4e+20}, "seebeck_coefficient_at_that_power_factor_microvolt_per_K": {"300 K": -170, "600 K": -174, "900 K": -170}, "gap_of_these_bands_eV": 3.03}, "ground_state": {"method": "r²SCAN+rVV10", "program": "dft", "energy_above_hull_meV_per_atom": 0, "magnetic_order": "none"}, "notes_on_the_results": {"notes": ["The bands have a gap of 3.03 eV, against a gap of 3.25 eV without spin–orbit coupling.", "Within 0.3 eV of their bottom, the conduction bands have minima at a point near k = (0.19, 0, 0.5) (2 valleys). Here k is in the reciprocal axes of the conventional cell. Valleys with a barrier of under 15 meV between them count as one. Where two bands cross, the interpolation can make the crossing look like a valley.", "The sums count the calculated bands' states within 1.2 eV of the band edges, with BoltzTraP2's limit on the Fermi function's argument (fd._FD_XMAX) set to 60. For the second set, our script finds the mean squared velocity at each energy in bins of 0.005 meV, on up to eight randomly shifted k-meshes.", "BoltzTraP2 interpolated the bands from 509 k-points that symmetry leaves distinct, and misses further points near the edges by about 1 meV. The crystal's lattice planes lie up to 8.3 Å apart, so each k-point near a band edge was put on a line of 12 across the zone, at right angles to those planes. As a check, the sums were repeated with lines of half as many, and with a Fourier series that is smoother from one line to the next, each time with other random shifts. That changes the given tables of Seebeck coefficients and conductivities by 5% or less, with a coefficient's size taken as at least 86 μV/K and at most 500. Any that it changes by over 5%, or doesn't give, is null, as is an axis's coefficient wherever its conductivity is. So is any mass or power factor that rests on one, or itself changes by over 10%, or whose best doping isn't settled.", "The values without an axis are for grains of all orientations side by side. It can conduct under 5% as well along c as it does at best, so the coefficient there is of little use."]}, "run_times": {"this_property": ["r²SCAN single point, 2 runs (10 atoms): 6 s (72 k-points) and 8 s (300 k-points) on 4 vCPUs (AMD EPYC).", "r²SCAN single point with band energies, 2 runs (10 atoms, 72 k-points): 5 s (bands at 18 k-points) and 9 s (bands at 103 k-points) on 4 vCPUs (AMD EPYC).", "r²SCAN+SOC single point with band energies, 3 runs (10 atoms, 72 k-points): from 11 s (bands at 62 k-points) to 16 s (bands at 140 k-points) on 16 vCPUs (AMD EPYC), summing to 40 s.", "r²SCAN+SOC single point with band energies (10 atoms, 72 k-points, bands at 231 k-points): 4.2 min on 4 vCPUs (Intel Xeon).", "BoltzTraP2, band interpolation and Boltzmann transport, 3 runs (10 atoms, 10 bands): from 14 s (332 irreducible k-points) to 20 s (509 irreducible k-points) on 4 vCPUs (AMD EPYC), summing to 52 s.", "BoltzTraP2, band interpolation and search for valleys (10 atoms, 10 bands, 284 irreducible k-points): 3 s on 4 vCPUs (Intel Xeon).", "Together these used 33 vCPU-minutes."]}}